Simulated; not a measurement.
{"formula": "ZnFeVO4", "space_group": "C2/m", "property": "electric field gradients and quadrupole couplings", "method": {"name": "r²SCAN+U (U = 2.5 eV on Fe and 1 eV on V)", "program": "dft", "known_error": "In our tests on 74 crystals, none a known magnet or with a U, 83 quadrupole couplings lay typically 10% from the measured ones, but small ones can be far off, and in four salts with nearly degenerate d orbitals Fe's Mössbauer splittings were mostly 1.6 to 3 times too large."}, "notes": ["The gradients are for atoms at rest. Vzz is the tensor's principal value of largest size. A coupling is the size of eQVzz/h, for the isotope's tabulated quadrupole moment Q (Stone, IAEA, INDC(NDS)-0833, 2021). A site's number counts its element's sites in the structure's order.", "The gradients are those of the magnetic state, whose order, uneven filling of the orbitals or slight distortion can give a site a gradient or an asymmetry that the structure's symmetry forbids. Where it makes a site's atoms differ, the largest is given. An NQR line leaves out the hyperfine field of that order, which would split it.", "The remaining notes are on the crystal's structure and ground state.", "In our tests on oxides, the gap in r²SCAN with a U missed measured ones by 0.5 eV on average, and was about as often too wide as too narrow.", "r²SCAN+U can choose the wrong magnetic order, or give one to a crystal that really has none.", "With a U, an order of the d orbitals can distort a crystal far more than it really does."], "caution": "The crystal's structure or ground state is in some doubt; see the notes after the results.", "values": {"sites": {"Zn": {"Vzz_1e21_V_per_m2": -0.6, "asymmetry": 0.07, "isotope": "67Zn", "quadrupole_coupling_size_MHz": 1.76, "highest_NQR_line_MHz": 0.528}, "Fe": {"Vzz_1e21_V_per_m2": -1.93, "asymmetry": 0.46}, "V1": {"Vzz_1e21_V_per_m2": -7.65, "asymmetry": 0.05, "Vzz_axis": "at 74° to its shortest bond (to O)", "isotope": "51V", "quadrupole_coupling_size_MHz": 9.61, "highest_NQR_line_MHz": 2.06}, "V2": {"Vzz_1e21_V_per_m2": -7.35, "asymmetry": 0.28, "Vzz_axis": "at 81° to its shortest bond (to O)", "isotope": "51V", "quadrupole_coupling_size_MHz": 9.24, "highest_NQR_line_MHz": 1.97}, "O1": {"Vzz_1e21_V_per_m2": 2.02, "asymmetry": 0.64, "isotope": "17O", "quadrupole_coupling_size_MHz": 1.25, "highest_NQR_line_MHz": 0.352}, "O2": {"Vzz_1e21_V_per_m2": 2.86, "asymmetry": 0.12, "isotope": "17O", "quadrupole_coupling_size_MHz": 1.77, "highest_NQR_line_MHz": 0.53}, "O3": {"Vzz_1e21_V_per_m2": 2.51, "asymmetry": 0.43, "isotope": "17O", "quadrupole_coupling_size_MHz": 1.56, "highest_NQR_line_MHz": 0.451}}}, "structure": {"cell": {"a": 10.316, "b": 5.957, "c": 5.931, "beta": 124.89}, "sites": [["Zn", "4i", 0.3743, 0, 0.6227], ["Fe", "4e", 0.25, 0.25, 0], ["V", "2a", 0, 0, 0], ["V", "2c", 0, 0, 0.5], ["O", "4i", 0.2354, 0, 0.7512], ["O", "4i", 0.2422, 0, 0.2208], ["O", "8j", 0.0087, 0.2289, 0.7627]], "relaxed_in": "r²SCAN+U (U = 2.5 eV on Fe and 1 eV on V)", "starting_structure": "a calculated one from the Alexandria database"}, "ground_state": {"method": "r²SCAN+U", "program": "dft", "energy_above_hull_meV_per_atom": 0, "magnetic_order": "ferrimagnetic"}, "notes_on_the_results": {"notes": ["By Löwdin's projections, V1's d orbitals hold 3.28 electrons, and dxy + dx²−y² − (dxz + dyz)/2 − dz² is −0.59, with z along the axis of Vzz; V2's d orbitals hold 3.28 electrons, and dxy + dx²−y² − (dxz + dyz)/2 − dz² is −0.50, with z along the axis of Vzz. These counts move charge from anions to cations, so they compare only between sites with like neighbours, and to about 0.03 electron. A positive imbalance makes Vzz more positive, but uneven p orbitals, which aren't counted, often outweigh it.", "The remaining notes are on the crystal's structure and ground state.", "The crystal's structure is within 0.1 Å of space group Imma.", "The crystal's relaxation began in space group Imma with 14 atoms in the primitive cell, and didn't keep that symmetry.", "The electrons with a U may settle in several states, and this is the lowest that a search found in this cell."]}, "run_times": {"this_property": ["r²SCAN+U single point with electric field gradients (14 atoms, 294 k-points, spin-polarised): 26 s on 16 vCPUs (AMD EPYC).", "r²SCAN+U single point (14 atoms, 294 k-points, spin-polarised): 31 s on 16 vCPUs (AMD EPYC).", "Together these used 15 vCPU-minutes."]}}